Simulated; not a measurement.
{"formula": "Ni5Te4", "space_group": "I4/m", "property": "magnetic moments under pressure", "method": {"name": "r²SCAN, from cells of slightly less and more volume with the shape and atoms relaxed, at 0 K", "program": "dft", "known_error": "In our tests of r²SCAN on three strongly magnetic metals, the net moment's fall with pressure was within 12% of the measured one in two of them, but three times too small in YFe₂, and in 29 crystals whose d ln m/d ln V was 1 or more, another meta-GGA found no magnetic order in half, and typically differed by a factor of two in the rest."}, "notes": ["The values leave out spin–orbit coupling."], "caution": "The crystal's structure or ground state is in some doubt; see the notes after the results.", "values": {"log_moment_slope_with_log_volume": 9.76, "hydrostatic_bulk_modulus_GPa": 72.1}, "structure": {"cell": {"a": 9.257, "c": 3.822}, "sites": [["Ni", "2a", 0, 0, 0], ["Ni", "8h", 0.3237, 0.406, 0], ["Te", "8h", 0.0813, 0.2657, 0]], "relaxed_in": "r²SCAN", "starting_structure": "a calculated one from the Open Quantum Materials Database"}, "ground_state": {"method": "r²SCAN", "program": "dft", "energy_above_hull_meV_per_atom": 57, "magnetic_order": "antiferromagnetic", "kind_of_order_is_decided_in_this_method": false}, "notes_on_the_results": {"notes": ["With 2% less and more volume (steps of 0.02 in ln V), and the shape and atoms relaxed, in the same magnetic order, the pressure changes by +1.51 and −1.37 GPa, which is a bulk modulus of 72.1 GPa. Each 1% of volume changes a by 0.39% and c by 0.21%.", "The integral of the spin density's size, which is 0.20 μB per atom, changes by −20.70% when squeezed and by +18.34% when stretched, so d ln m/d ln V is 9.76.", "The remaining notes are on the crystal's structure and ground state.", "Another structure of this formula, one from our own calculations in space group Immm, lies 47 meV per atom below the crystal.", "The magnetic order is undecided, since the lowest states are too close to rank with confidence. DFT often gives a metal weak moments that the real one lacks, so this one's may not be real."]}, "run_times": {"this_property": ["r²SCAN relaxation in a fixed cell, 5 runs (9 atoms, 648 k-points, spin-polarised): from 33 s (1 step) to 81 s (5 steps) on 16 vCPUs (AMD EPYC), summing to 5.2 min."]}}